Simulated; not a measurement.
{"formula": "Cd2OS", "space_group": "Cm", "property": "Raman spectrum", "method": {"name": "harmonic modes at Γ, from force constants, Born charges and Raman tensors by perturbation theory in r²SCAN, with Placzek's formula for a powder's areas at 532 nm and 300 K, off resonance", "program": "The DFT code, with our own scripts for the modes, their symmetries and their areas", "known_error": "In our tests on 40 insulators, half of 110 measured Raman lines were met within 1.4%, and nine in ten within 7%."}, "notes": ["Strongest means of largest area. Widths aren't calculated, and a narrow line may stand taller.", "Only a few kinds of bond are examined in naming a mode's motion, so it may also stretch others.", "Stability away from Γ wasn't calculated.", "The remaining notes are on the crystal's structure and ground state.", "The gap of an oxide of Zn, Cd, In or tetravalent Sn in r²SCAN is often half the real one."], "caution": "Some of these results are doubtful; see the notes after them.", "structure": {"cell": {"a": 12.881, "b": 3.899, "c": 6.564, "beta": 102.65}, "sites": [["Cd", "2a", 0, 0, 0], ["Cd", "2a", 0.2127, 0, 0.697], ["Cd", "2a", 0.4479, 0, 0.4121], ["Cd", "2a", 0.7349, 0, 0.1439], ["O", "2a", 0.1714, 0, 0.003], ["O", "2a", 0.9079, 0, 0.2484], ["S", "2a", 0.4148, 0, 0.7768], ["S", "2a", 0.6493, 0, 0.4601]], "relaxed_in": "r²SCAN", "starting_structure": "a calculated one from the Alexandria database"}, "values": {"lines_allowed_by_symmetry": 21, "strongest_line_cm-1": null, "strongest_line_percent_of_area": null, "strongest_line_efficiency_1e-9_per_cm_per_sr": null, "total_efficiency_1e-9_per_cm_per_sr": null, "lines": [{"frequency_cm-1": 36, "symmetry": "A′", "area_percent_of_strongest": null, "kinetic_energy_and_motion": "Cd 86%"}, {"frequency_cm-1": 41, "symmetry": "A″", "area_percent_of_strongest": null, "kinetic_energy_and_motion": "Cd 84%"}, {"frequency_cm-1": 65, "symmetry": "A″", "area_percent_of_strongest": null, "kinetic_energy_and_motion": "Cd 89%"}, {"frequency_cm-1": 70, "symmetry": "A″", "area_percent_of_strongest": null, "kinetic_energy_and_motion": "Cd 91%"}, {"frequency_cm-1": 74, "symmetry": "A′", "area_percent_of_strongest": null, "kinetic_energy_and_motion": "Cd 92%"}, {"frequency_cm-1": 86, "symmetry": "A′", "area_percent_of_strongest": null, "kinetic_energy_and_motion": "Cd 92%"}, {"frequency_cm-1": 133, "symmetry": "A′", "area_percent_of_strongest": null, "kinetic_energy_and_motion": "Cd 97%"}, {"frequency_cm-1": 143, "symmetry": "A′", "area_percent_of_strongest": null, "kinetic_energy_and_motion": "Cd 97%"}, {"frequency_cm-1": 167, "symmetry": "A′", "area_percent_of_strongest": null, "kinetic_energy_and_motion": "Cd 95%"}, {"frequency_cm-1": 233, "symmetry": "A″", "area_percent_of_strongest": null, "kinetic_energy_and_motion": "S 78%, Cd 20%"}, {"frequency_cm-1": 241, "symmetry": "A′", "area_percent_of_strongest": null, "kinetic_energy_and_motion": "S 76%, Cd 19%"}, {"frequency_cm-1": 244, "symmetry": "A′", "area_percent_of_strongest": null, "kinetic_energy_and_motion": "S 75%, Cd 18%"}, {"frequency_cm-1": 247, "symmetry": "A″", "area_percent_of_strongest": null, "kinetic_energy_and_motion": "S 83%, Cd 17%"}, {"frequency_cm-1": 270, "symmetry": "A′", "area_percent_of_strongest": null, "kinetic_energy_and_motion": "S 81%"}, {"frequency_cm-1": 283, "symmetry": "A′", "area_percent_of_strongest": null, "kinetic_energy_and_motion": "S 88%"}, {"frequency_cm-1": 354, "symmetry": "A″", "area_percent_of_strongest": null, "kinetic_energy_and_motion": "O 88%; stretches Cd–O"}, {"frequency_cm-1": 362, "symmetry": "A′", "area_percent_of_strongest": null, "kinetic_energy_and_motion": "O 82%; stretches Cd–O"}, {"frequency_cm-1": 370, "symmetry": "A″", "area_percent_of_strongest": null, "kinetic_energy_and_motion": "O 92%; stretches Cd–O"}, {"frequency_cm-1": 382, "symmetry": "A′", "area_percent_of_strongest": null, "kinetic_energy_and_motion": "O 85%; stretches Cd–O"}, {"frequency_cm-1": 421, "symmetry": "A′", "area_percent_of_strongest": null, "kinetic_energy_and_motion": "O 90%; stretches Cd–O"}, {"frequency_cm-1": 442, "symmetry": "A′", "area_percent_of_strongest": null, "kinetic_energy_and_motion": "O 95%; stretches Cd–O"}], "optical_modes_by_where_symmetry_allows_them": {"Raman and infrared": "14A′ + 7A″"}, "mean_electronic_permittivity": 6.16}, "ground_state": {"method": "r²SCAN", "program": "dft", "energy_above_hull_meV_per_atom": 82, "magnetic_order": "none"}, "notes_on_the_results": {"notes": ["In r²SCAN the least direct gap is only 0.56 eV, under our limit of 0.7 eV, below which a response of third order depends strongly on the gap, and may not be converged. So the lines' areas are unsettled, and nothing that rests on them counts as a value.", "Its lines under 50 cm⁻¹ aren't counted among the strongest, in the shares or in the efficiencies. They lie close to the laser's own line, and their areas go nearly as the inverse square of an unsure frequency. As calculated, and in percent of the strongest line above 50 cm⁻¹, those areas are 8 at 36 and 3 at 41 cm⁻¹.", "By the unsettled areas, the line of largest area above 50 cm⁻¹, at 133 cm⁻¹ and of symmetry A′, has an efficiency of 1188 × 10⁻⁹ per cm and steradian, and 51% of the area of all the transverse lines above 50 cm⁻¹. Together, they have 2337 × 10⁻⁹ per cm and steradian.", "In the vibration at 133 cm⁻¹, with the largest move of an atom taken as 0.1 Å, the first-order changes of length include +0.02 to +0.05 Å for Cd–O (2.18 to 2.23 Å long, and changing most at 2.22) and −0.08 to −0.02 Å for Cd–S (2.52 to 2.55 Å long, and changing most at 2.54).", "For the three strongest lines above 50 cm⁻¹ by the unsettled areas, the sites with at least 15% of the kinetic energy are: Cd3 (32%), Cd1 (29%) and Cd2 (26%) in the A′ line at 133 cm⁻¹; Cd2 (32%), Cd4 (30%) and Cd3 (22%) in the A′ line at 143 cm⁻¹; O2 (57%) and O1 (38%) in the A′ line at 442 cm⁻¹. An element's sites are numbered in the structure's order.", "With a least direct gap of only 0.56 eV in r²SCAN, the Raman strengths are rough, and in our test a gap of 1.2 eV gave ZnO the wrong strongest line. They grow fast as a gap narrows, so any error in the gap shows in them, and a laser of 2.33 eV that is near the real gap, or above it, gives other strengths, by resonance.", "Polar modes are given at their transverse frequencies, with only the Raman area that is scattered within about 15 cm⁻¹ of those. Their longitudinal and oblique waves scatter at other frequencies, up to 468 cm⁻¹, and are left out of the lines, the total and the shares.", "The remaining notes are on the crystal's structure and ground state.", "Another structure of this formula, one from Alexandria in space group I-42d, lies 10 meV per atom below the crystal."]}, "run_times": {"this_property": ["r²SCAN DFPT Γ-point phonons, permittivity and Born charges with their ground state (8 atoms, 240 k-points, further k-points of its own for the field's response): 2.5 min on 16 vCPUs (AMD EPYC).", "r²SCAN DFPT Raman tensors and χ⁽²⁾ with their ground state (8 atoms, 144 k-points, 847-point k-mesh for the density and further k-points of its own for the field's response): 23 min on 16 vCPUs (Intel Xeon).", "Together these used 6.9 vCPU-hours."]}}